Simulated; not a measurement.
{"reaction": "SbCl3(thf) → SbCl3 + THF", "what": "Loss of thf from trichloro(tetrahydrofuran)antimony as a neutral molecule, in the gas", "ligands": {"thf": "tetrahydrofuran"}, "about": "Each species is calculated as one uncharged molecule in vacuum, in its lowest form found, whatever its form in a real solid, liquid or vapour. Molecules are chosen to fill series, and some have never been made.", "series": ["Loss of thf from MCl3(thf) as a neutral molecule, in the gas", "Loss of L from SbCl3L as a neutral molecule, in the gas"], "method": {"program": "The DFT code, in Gaussian basis sets, with all electrons and scalar relativity (X2C).", "structures": "Shapes, conformers and spins were searched with the learned potential OrbMol-v2. The lowest few of each spin were then relaxed in PBE0-D3(BJ), which also gave the harmonic vibrations. That used x2c-TZVPPall on C and H, and the energies' basis on other atoms.", "energies": "Single points on those structures, each with a search for lower electronic states, in x2c-TZVPPall (quadruple zeta from K on) with added diffuse functions, and with no counterpoise correction. Open shells are unrestricted, and so is a singlet where that lowers it. Each species has the spin that is lowest in ωB97M-V, which is the main method. ωB97M(2) is a double hybrid.", "CCSD(T)": "On restricted Hartree–Fock orbitals, in x2c-TZVPPall, plus MP2's change on going to x2c-QZVPPall with added diffuse functions. Hf to Hg instead have cc-pwCVTZ-PP and cc-pwCVQZ-PP, with core potentials. The valence is correlated, with any shells just under it, and the rest is frozen. It isn't extrapolated to a complete basis.", "thermal_terms": "An ideal gas at 1 bar, of rigid rotors with PBE0-D3(BJ)'s unscaled harmonic vibrations. The entropy of modes under about 100 cm⁻¹ is damped by Grimme's formula. Only one conformer counts, so entropies and free energies of floppy molecules are rough. All the methods share these terms, and the spin–orbit shift.", "charges_and_bond_orders": "Intrinsic charges and spin populations come from the DFT code's own form of intrinsic atomic orbitals, and bond orders are Wiberg–Mayer indices in similar orbitals.", "spin_orbit_coupling": "Its shift is that of self-consistent two-component PBE0, in a triple-zeta basis with spin–orbit core potentials on heavy atoms. A light degenerate radical has its first-order lowering instead, and a free F, Cl or Br atom has its hydride's shift plus that lowering (an atom's from the DFT code's built-in PBE atom)."}, "check_against_measurements": "This reaction counts as unchecked, as the check had too few cases like it. On 25 measured binding enthalpies of neutral ligands (mostly CO on transition metals, and amines and ethers on group 13), ωB97M-V is off by a mean of 13 kJ/mol (12%), and misses the marks that were set beforehand.", "check_of_the_search": "Of 139 random reactions that were searched again, with 2.5 times the effort and other random starts, 0 of 263 species and 2 of 32 saddles came out over 4 kJ/mol lower. The largest fall in a barrier was 41 kJ/mol (13%). The reaction enthalpies moved by a mean of 0.1 kJ/mol (0.04%). That leaves out 1 whose repeat hadn't ended.", "products_less_reactants": {"enthalpy_at_298_K_kJ_per_mol": {"ωB97M-V": 42.8, "PBE0-D3(BJ)": 40.0, "r²SCAN-D4": 38.9, "ωB97M(2)": 42.6, "CCSD(T)": 43.3}, "agreement": "The 5 values agree on its sign. They span 4 kJ/mol, or 10% of ωB97M-V's.", "its_parts_kJ_per_mol": {"ωB97M-V electronic energy": 49.6, "spin–orbit shift": -0.2, "PBE0-D3(BJ) zero-point energy": -4.7, "heating to 298 K": -1.9}, "PBE0-D3(BJ)_entropy_at_298_K_J_per_mol_K": 154, "ωB97M-V_Gibbs_energy_at_1_bar_kJ_per_mol": {"298 K": -3, "500 K": -37, "700 K": -71}, "D3(BJ)_dispersion's_part_of_PBE0's_value_kJ_per_mol": 18.5}, "the_broken_bond_in_PBE0-D3(BJ)": {"ligand": "thf", "binds": "not bonded to the centre", "distances_Å": {"Sb–O": 2.714}, "bond_order": 0.11, "ligand's_intrinsic_charge_e": 0.06, "ligand's_Bader_charge_e": 0.02, "electronic_energy_to_part_the_unrelaxed_fragments_kJ_per_mol": 51, "their_relaxation_afterwards_kJ_per_mol": {"the rest": -2, "the ligand": -1}}, "ceilings_on_the_rate": {"method": "A rough ceiling, as no path was searched: the equilibrium constant, times the rate at which the two products would rejoin if every collision of hard spheres 5 Å across did so, and at most kT/h. A barrier to rejoining, a change of spin or the need to line up makes the real rate lower, perhaps by powers of ten. It's the forward rate alone, in the high-pressure limit, so a small molecule at a reactor's pressure can be far slower, and a surface far faster. The rates aren't checked against measurements, and an error of 10 kJ/mol changes one 8-fold at 300 °C. The methods share their entropies, whose error can be tenfold too, and isn't in the spread.", "200 °C": "In every method it's at the cap that kT/h sets, 10^13.0 per s, so the energies don't limit it.", "300 °C": "In every method it's at the cap that kT/h sets, 10^13.1 per s, so the energies don't limit it.", "400 °C": "In every method it's at the cap that kT/h sets, 10^13.1 per s, so the energies don't limit it."}, "species": [{"species": "SbCl3(thf)", "name": "trichloro(tetrahydrofuran)antimony", "formula": "C4H8Cl3OSb", "spin": "singlet", "starts_relaxed": {"by the learned potential": 32, "by DFT, until clearly higher": 5}, "in_PBE0-D3(BJ)": {"bonds_to_the_centre": [{"ligand": "Cl", "count": 1, "distances_Å": {"Sb–Cl": 2.367}, "bond_order": 0.81, "relaxed_force_constant_N_per_m": 186, "ligand's_intrinsic_charge_e": -0.41}, {"ligand": "Cl", "count": 2, "distances_Å": {"Sb–Cl": 2.353}, "bond_order": 0.83, "relaxed_force_constant_N_per_m": 197, "ligand's_intrinsic_charge_e": -0.38}, {"ligand": "thf", "count": 1, "binds": "not bonded to the centre", "distances_Å": {"Sb–O": 2.714}, "bond_order": 0.11, "ligand's_intrinsic_charge_e": 0.06}], "angles_degrees": {"Cl–Sb–Cl": [95, 98]}, "centre's_charge_e": {"intrinsic": 1.1, "Bader": 1.66}, "dipole_moment_D": 5.06, "highest_filled_level_eV": -7.98, "orbital_gap_eV": 6.3, "zero_point_energy_kJ_per_mol": 321.0, "entropy_at_298_K_J_per_mol_K": 481, "strongest_harmonic_infrared_bands_[cm⁻¹,km/mol]": [[337, 117], [347, 67], [944, 89], [1105, 63], [3020, 59]], "atoms_Å": "Sb 0.000 0.000 0.000; Cl 1.520 -1.211 1.352; Cl -1.742 -1.567 0.225; Cl 0.871 -0.799 -2.026; C -3.182 -0.042 -2.942; C -4.003 0.469 -1.749; C -3.047 1.428 -1.028; O -1.766 1.254 -1.634; C -2.020 0.930 -2.999; H -3.751 -0.065 -3.871; H -2.807 -1.047 -2.745; H -4.307 -0.350 -1.099; H -4.901 0.995 -2.071; H -2.944 1.219 0.037; H -3.354 2.472 -1.151; H -2.286 1.848 -3.537; H -1.105 0.520 -3.419"}}, {"species": "SbCl3", "name": "antimony trichloride", "formula": "Cl3Sb", "spin": "singlet", "starts_relaxed": {"by the learned potential": 16, "by DFT, until clearly higher": 3}, "in_PBE0-D3(BJ)": {"bonds_to_the_centre": [{"ligand": "Cl", "count": 3, "distances_Å": {"Sb–Cl": 2.334}, "bond_order": 0.87, "relaxed_force_constant_N_per_m": 217, "ligand's_intrinsic_charge_e": -0.36}], "angles_degrees": {"Cl–Sb–Cl": [97]}, "centre's_charge_e": {"intrinsic": 1.07, "Bader": 1.61}, "dipole_moment_D": 2.52, "highest_filled_level_eV": -8.58, "orbital_gap_eV": 6.59, "zero_point_energy_kJ_per_mol": 8.9, "entropy_at_298_K_J_per_mol_K": 338, "strongest_harmonic_infrared_bands_[cm⁻¹,km/mol]": [[120, 2], [149, 4], [361, 160], [384, 23]], "atoms_Å": "Sb 0.000 0.000 0.000; Cl -1.268 1.504 1.255; Cl 0.190 1.301 -1.928; Cl 2.081 0.519 0.920"}}, {"species": "THF", "name": "tetrahydrofuran", "formula": "C4H8O", "smiles": "C1CCOC1", "spin": "singlet"}], "notes_on_the_results": {"remarks": ["In the lowest form found, thf is only loosely held, over 1.3 times the sum of the covalent radii from the centre."]}, "run_times": ["search over shapes, conformers and spins, with the learned potential OrbMol-v2, 3 runs (4 to 17 atoms): 13 to 95 s each on 4 vCPUs (AMD EPYC, Intel Xeon).", "PBE0-D3(BJ) relaxations and vibrations, in the DFT code (17 atoms): 632 s on 8 vCPUs (AMD EPYC).", "single points in four functionals, with PBE0's charges and bond orders, in the DFT code (17 atoms): 137 s on 8 vCPUs (AMD EPYC).", "PBE0-D3(BJ) relaxations and vibrations, in the DFT code, 2 runs (4 to 13 atoms): 22 to 112 s each on 4 vCPUs (AMD EPYC).", "single points in four functionals, with PBE0's charges and bond orders, in the DFT code, 2 runs (4 to 13 atoms): 46 to 48 s each on 4 vCPUs (AMD EPYC).", "PBE0 single points without and with spin–orbit coupling, in the DFT code (17 atoms): 18 s on 8 vCPUs (AMD EPYC).", "CCSD(T) in a triple-zeta basis, and MP2 in a quadruple-zeta one, in the DFT code (17 atoms): 418 s on 32 vCPUs (Intel Xeon).", "PBE0 single points without and with spin–orbit coupling, in the DFT code, 2 runs (4 to 13 atoms): 5 s each on 4 vCPUs (AMD EPYC).", "CCSD(T) in a triple-zeta basis, and MP2 in a quadruple-zeta one, in the DFT code (4 atoms): 18 s on 8 vCPUs (AMD EPYC).", "CCSD(T) in a triple-zeta basis, and MP2 in a quadruple-zeta one, in the DFT code (13 atoms): 18 s on 16 vCPUs (AMD EPYC).", "PBE0-D3(BJ) single points of the two unrelaxed fragments, in the DFT code (4 atoms): 8 s on 8 vCPUs (AMD EPYC)."]}